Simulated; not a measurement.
{"formula": "C2H8Cl3CuN", "space_group": "C2/c", "property": "effective masses", "method": {"name": "r²SCAN+rVV10 without spin–orbit coupling or phonons, as the bare bands' conductivity masses, averaged over each edge's carriers at 300 K", "program": "The DFT code and BoltzTraP2 26.3.1", "known_error": "We have no test on magnets or on bands as narrow as its electrons' and holes', whose masses depend strongly on the functional, and whose real carriers often hop as small polarons."}, "notes": ["A carrier's mass is the harmonic mean over directions.", "The distance to the next band is the least at one k-point, among the states within 0.1 eV of the edge.", "The masses are averaged over magnetic domains.", "The moments are held in their order, which a real crystal may have lost at 300 K. Another order, even of nearly the same energy, can halve or double a heavy mass.", "Values are capped at 50 mₑ. A heavier mass is only rough, and the interpolation's noise can make it far too light.", "The remaining notes are on the crystal's structure and ground state.", "r²SCAN binds monovalent Cu in halides too weakly against divalent Cu and the metal, by 0.3 to 0.5 eV for each Cu atom in our tests against measurement. So it makes the real CuCl, CuBr and CuI unstable, and halides with less Cu too stable.", "Without a U, the gap in r²SCAN+rVV10 of a compound with moments on an open d shell can be several times too narrow.", "r²SCAN+rVV10 can choose the wrong magnetic order, or give one to a crystal that really has none."], "caution": "Some of these results are doubtful; see the notes after them.", "structure": {"cell": {"a": 17.649, "b": 8.186, "c": 11.769, "beta": 125.47}, "sites": [["N", "8f", 0.1406, 0.0265, 0.2639], ["H", "8f", 0.0829, 0.0232, 0.1619], ["H", "8f", 0.0981, 0.1733, 0.8271], ["H", "8f", 0.1239, 0.1043, 0.3154], ["H", "8f", 0.1634, 0.2244, 0.7608], ["H", "8f", 0.1999, 0.2088, 0.2148], ["H", "8f", 0.2221, 0.3887, 0.6206], ["H", "8f", 0.2204, 0.1346, 0.9309], ["H", "8f", 0.2404, 0.007, 0.2208], ["Cu", "8f", 0.0347, 0.3803, 0.4208], ["C", "8f", 0.1569, 0.1389, 0.8253], ["C", "8f", 0.221, 0.0931, 0.2703], ["Cl", "8f", 0.0477, 0.3495, 0.9835], ["Cl", "8f", 0.075, 0.113, 0.4604], ["Cl", "8f", 0.1195, 0.4196, 0.3328]], "relaxed_in": "r²SCAN+rVV10", "starting_structure": "a calculated one from the Materials Project"}, "values": {"electron_mass_mₑ": "over 50", "electron_masses_by_direction_mₑ": {"at 4° from c": "over 50", "along b": "over 50", "at 4° from the normal to the bc plane": "over 50"}, "electron_density_of_states_mass_mₑ": 18, "effective_density_of_conduction_states_at_300_K_per_cm3": 1.9e+21, "distance_to_the_next_conduction_band_of_its_spin_eV": 0.0, "hole_mass_mₑ": 31, "hole_masses_by_direction_mₑ": {"at 3° from c": 13, "along b": "over 50", "at 3° from the normal to the bc plane": "over 50"}, "hole_density_of_states_mass_mₑ": 12, "effective_density_of_valence_states_at_300_K_per_cm3": 1.1e+21, "distance_to_the_next_valence_band_of_its_spin_eV": 0.0}, "ground_state": {"method": "r²SCAN+rVV10", "program": "dft", "energy_above_hull_meV_per_atom": 62, "magnetic_order": "antiferromagnetic"}, "notes_on_the_results": {"notes": ["Electrons: 230 mₑ at 4° from c, 410 along b and 2200 at 4° from the normal to the bc plane, with a harmonic mean of 420. Their density-of-states mass, with all bands and valleys, is 18.2 mₑ. At the edge's own wavevector, the next band of its spin lies 0.02 eV higher. Among the states within 0.1 eV of the edge, that vertical distance falls to zero.", "Holes: 12.8 mₑ at 3° from c, 77 along b and 200 at 3° from the normal to the bc plane, with a harmonic mean of 31.1. Their density-of-states mass, with all bands and valleys, is 12.1 mₑ. At the edge's own wavevector, the next band of its spin lies 0.09 eV lower. Among the states within 0.1 eV of the edge, that vertical distance falls to zero.", "The gap of these bands, 1.20 eV, is well under HSE06's, 2.88, but HSE06 can overstate the gaps of such compounds, so either may be the nearer.", "The magnetic cell is twice as large as the crystal's primitive cell. That folds the bands, so the next band can be the same one, brought from another wavevector.", "A check of the slopes at some points suggests that the interpolation makes the electrons about 9% too light."]}, "run_times": {"this_property": ["r²SCAN+rVV10 single point with band energies, 6 runs (120 atoms, 50 k-points, spin-polarised): from 3.3 min (bands at 28 k-points) to 8.2 min (bands at 160 k-points) on 16 vCPUs (AMD EPYC), summing to 39 min.", "BoltzTraP2, band interpolation and Boltzmann transport (120 atoms, 30 bands, 81 irreducible k-points): 6 s on 4 vCPUs (AMD EPYC).", "Together these used 10 vCPU-hours."]}}